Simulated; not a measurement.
{"formula": "CdGe2O5", "space_group": "P-1", "property": "lattice thermal conductivity", "of": {"temperature_K": 600}, "method": {"name": "the phonons' Boltzmann equation with three-phonon, four-phonon and isotope scattering, and wave-like tunnelling between branches, on forces from r²SCAN", "program": "The DFT code, phono3py 4.13 and FourPhonon 1.3, with our own scripts for the force constants", "known_error": "In our test of r²SCAN near 300 K on 7 crystals with such strongly damped phonons, it was typically a factor of 1.4 from the measured value, and mostly too low."}, "notes": ["The crystal is taken as perfectly ordered, and any mixing of its elements on one kind of site, as in a solid solution, would usually lower the conductivity, and greatly if their masses differ widely.", "The conductivity is a mean over directions, for the perfect lattice as it is at 0 K, whether or not that survives to this temperature.", "The force constants were fitted to the forces in 142 randomly displaced supercells, with Born charges found by perturbation theory with r²SCAN.", "The strongest bonds set the cubic forces' share, which says little of a loosely held atom.", "The carriers' medians are weighted by the heat that each mode carries, and that of the free path needn't be the product of the other two. These medians follow whichever modes still carry the heat, so more scattering can raise them.", "Branches are counted from the lowest at each wavevector.", "The phonons' mesh has 441 wavevectors, and a listed mode's share of the heat is that of all its equivalent wavevectors together. The modes nearest Γ also stand for the longer waves that the mesh misses, so their shares, and those of the lowest frequencies, depend on the mesh. The four-phonon rates are sampled at random, so the lifetime and share of a mode that is scattered mostly that way can be far off.", "Tunnelling between branches is in the conductivity, and is left out of the shares of the heat and of the medians.", "Wavevectors q are in the reciprocal axes of the conventional cell.", "The remaining notes are on the crystal's structure and ground state.", "The gap of an oxide of Zn, Cd, In or tetravalent Sn in r²SCAN is often half the real one."], "caution": "Some of these results are doubtful; see the notes after them.", "structure": {"cell": {"a": 5.347, "b": 5.537, "c": 6.925, "alpha": 105.39, "beta": 102.05, "gamma": 106.88}, "sites": [["Cd", "2i", 0.3384, 0.6894, 0.2326], ["Ge", "1a", 0, 0, 0], ["Ge", "1b", 0, 0, 0.5], ["Ge", "2i", 0.3136, 0.6802, 0.749], ["O", "2i", 0.0645, 0.6765, 0.8799], ["O", "2i", 0.0848, 0.9441, 0.2513], ["O", "2i", 0.2767, 0.3546, 0.6006], ["O", "2i", 0.2907, 0.8734, 0.5878], ["O", "2i", 0.3767, 0.2199, 0.0503]], "relaxed_in": "r²SCAN", "starting_structure": "a calculated one from the Materials Project"}, "values": {"conductivity_W_per_m_K": 2.3, "conductivity_by_axis_W_per_m_K": {"a": 2.3, "b": 2.1, "c": 2.2}, "principal_conductivities_W_per_m_K": [1.9, 2.2, 2.7], "isotopically_pure_conductivity_W_per_m_K": 2.3, "conductivity_in_100_nm_grains_W_per_m_K": 2.0, "conductivity_by_axis_within_one_100_nm_grain_W_per_m_K": {"a": 2.1, "b": 1.9, "c": 1.9}, "frequency_below_which_heat_is_carried_in_100_nm_grains_cm-1": {"50%": 87, "90%": 385}, "percent_of_heat_by_the_lowest_three_branches_in_100_nm_grains": 50, "lattice_thermal_diffusivity_mm2_per_s": 0.67, "isochoric_heat_capacity_MJ_per_m3_K": 3.36, "heat_carriers": {"median_free_path_nm": 4.5, "median_speed_km_per_s": 2.6, "median_lifetime_ps": 1.9, "percent_of_heat_capacity_that_carries_half_the_heat": 1.0}, "frequency_below_which_heat_is_carried_cm-1": {"50%": 65, "90%": 350}, "percent_of_heat_by_frequency_cm-1": {"0 to 100": 60, "100 to 200": 18, "200 to 300": 9, "300 to 400": 5, "400 to 500": 3, "500 to 600": 2, "over 600": 4}, "percent_of_heat_by_branch": {"1": 19, "2": 22, "3": 15, "4": 3, "5": 2, "6": 3, "7 to 48": 35}, "modes_that_carry_the_most_heat": [{"branch": 3, "at": "q = (0, 0, 1/7)", "equivalent_wavevectors": 2, "frequency_cm-1": 49, "speed_km_per_s": 5.9, "lifetime_ps": 11, "percent_of_heat": 4.2}, {"branch": 2, "at": "q = (0, 0, 1/7)", "equivalent_wavevectors": 2, "frequency_cm-1": 27, "speed_km_per_s": 3.8, "lifetime_ps": 23, "percent_of_heat": 3.7}, {"branch": 1, "at": "q = (0, 0, 1/7)", "equivalent_wavevectors": 2, "frequency_cm-1": 24, "speed_km_per_s": 3.3, "lifetime_ps": 20, "percent_of_heat": 2.4}, {"branch": 2, "at": "q = (1/9, 0, −1/7)", "equivalent_wavevectors": 2, "frequency_cm-1": 33, "speed_km_per_s": 3.9, "lifetime_ps": 13, "percent_of_heat": 2.1}, {"branch": 3, "at": "q = (1/9, 0, 0)", "equivalent_wavevectors": 2, "frequency_cm-1": 49, "speed_km_per_s": 6.2, "lifetime_ps": 4.8, "percent_of_heat": 2.0}, {"branch": 1, "at": "q = (0, 1/7, 0)", "equivalent_wavevectors": 2, "frequency_cm-1": 27, "speed_km_per_s": 2.7, "lifetime_ps": 18, "percent_of_heat": 1.7}, {"branch": 3, "at": "q = (0, 1/7, 0)", "equivalent_wavevectors": 2, "frequency_cm-1": 61, "speed_km_per_s": 5.8, "lifetime_ps": 3.8, "percent_of_heat": 1.7}, {"branch": 2, "at": "q = (1/9, 0, 0)", "equivalent_wavevectors": 2, "frequency_cm-1": 28, "speed_km_per_s": 3.5, "lifetime_ps": 12, "percent_of_heat": 1.7}], "heat_capacity_weighted_anharmonic_linewidth_percent_of_frequency": 5.2, "cubic_forces_at_classical_thermal_displacements_percent_of_harmonic": 19, "four_phonon_percent_of_heat_carrying_phonons_scattering": 21, "tunnelling_percent_of_conductivity": 32}, "ground_state": {"method": "r²SCAN", "program": "dft", "energy_above_hull_meV_per_atom": 7, "magnetic_order": "none"}, "notes_on_the_results": {"notes": ["The direction of the lowest principal value lies 41° from c.", "The conductivity would be 21% higher without four-phonon scattering, and unchanged in the relaxation-time approximation.", "Our own correction for the longest sound waves, which phono3py's mesh samples poorly, gives 10% of the conductivity.", "The grains' walls are taken to scatter every phonon. The conductivity in grains includes 0.73 W/(m K) of tunnelling, which was calculated again with the walls' scattering added to the modes' widths. The values by axis within one grain include tunnelling.", "Tunnelling isn't calculated again for the mean values without four-phonon scattering and with one isotope of each element, but is held at 0.73 W/(m K).", "By the fitted force constants, the lowest optical mode at Γ is 69 cm⁻¹, moving the atoms mostly along c, with 93% of its kinetic energy on Cd; and the lowest mode of the waves that double the cell, at q = (1/2, 0, 0), is 53 cm⁻¹, moving the atoms mostly along c, with 72% of its kinetic energy on Cd and 19% on Ge. A mode can be low because its atoms are heavy, so these shares needn't show which atom is held most loosely.", "At 600 K its phonons are strongly damped. Heat then also shifts their frequencies, which is left out, and can change the value by a third or more.", "A separate calculation of its harmonic spectrum, by frozen waves, found no imaginary mode at its own wavevectors."]}, "run_times": {"this_property": ["Drawing of randomly displaced supercells: 3 s on 4 vCPUs (Intel Xeon).", "r²SCAN single point, 146 runs: from 9 s (48 atoms, 2×2×2 k-mesh) to 2.3 min (64 atoms, 2×2×2 k-mesh) on 4 vCPUs, summing to 79 min.", "r²SCAN DFPT permittivity and Born charges with their ground state (16 atoms, 100 k-points, further k-points of its own for the field's response): 51 s on 16 vCPUs (AMD EPYC).", "phono3py and FourPhonon, phonon Boltzmann transport with three-phonon scattering and randomly sampled four-phonon processes, after a fit of force constants to given forces (16 atoms, 441 three-phonon q-points): 11 min on 16 vCPUs (AMD EPYC).", "Together these used 8.5 vCPU-hours."]}}